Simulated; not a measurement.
{"formula": "La5Sn2Bi", "space_group": "I4/mcm", "property": "magnetic ground state among collinear orders", "method": {"name": "r²SCAN", "program": "dft", "known_error": "On metals with no moment on V to Ni or in an f shell in our tests, it told rightly whether a magnet has a net moment or is an antiferromagnet in 4 of 7, gave moments to 7 of 18 that have no magnetic order, and made weak magnets' moments several times too large. Its competing phases and elements may have used any of our builds. Put on one zero, their energies agreed within 0.13 meV per atom in nine of ten, but about one magnetic run in fifty ended in another state."}, "notes": ["The moments are spins alone, and a site's is that within a sphere whose radius is about 0.4 of its atom's shortest bond.", "A label such as La1 counts that element's sites, in the structure's order.", "The values with spin–orbit coupling rest on a further run, with no atom moved and the spins started along c. All the others leave it out.", "The polarisation is averaged over about 0.1 eV.", "r²SCAN can give a metal moments that are too large, or that the real one lacks, and can choose the wrong order."], "caution": "Some of these results are doubtful; see the notes after them.", "values": {"magnetic_order": "ferromagnetic", "kind_of_order_is_decided_in_this_method": true, "net_moment_μB_per_formula_unit": 3.84, "magnetisation_T": 0.16, "site_moments_μB": {"La1": 0.32, "La2": 0.32, "Sn": -0.07, "Bi": -0.04}, "spin_polarisation_at_fermi_level_percent": 58, "with_spin_orbit": {"sizes_of_spin_moments_μB": {"La": 0.31}, "net_spin_moment_μB_per_formula_unit": 3.76}, "without_it_on_the_same_k_points": {"sizes_of_spin_moments_μB": {"La": 0.31}, "net_spin_moment_μB_per_formula_unit": 3.75}, "list_of_orders": [{"order": "parallel spins", "energy_meV_per_magnetic_atom": 0}, {"order": "spins opposed in none of the La2–La2 pairs at 3.75 Å, none at 4.08 Å and all at 4.32 Å (0.3 μB on only 4/5 of the La)", "energy_meV_per_magnetic_atom": 11.7}, {"order": "spins opposed in all of the La2–La2 pairs at 3.75 Å, none at 4.08 Å and none at 4.32 Å (0.2 μB on only 4/5 of the La)", "energy_meV_per_magnetic_atom": 19.9}, {"order": "spins opposed in all of the La2–La2 pairs at 3.75 Å, all at 4.08 Å and none at 4.32 Å (0.3 μB on only 1/5 of the La)", "energy_meV_per_magnetic_atom": 36}]}, "structure": {"cell": {"a": 8.633, "c": 14.689}, "sites": [["La", "4c", 0, 0, 0], ["La", "16l", 0.1592, 0.6592, 0.1472], ["Sn", "8h", 0.3597, 0.8597, 0], ["Bi", "4a", 0, 0, 0.25]], "relaxed_in": "r²SCAN", "starting_structure": "a calculated one from the Alexandria database"}, "ground_state": {"method": "r²SCAN", "program": "dft", "energy_above_hull_meV_per_atom": 24}, "notes_on_the_results": {"notes": ["By their coarse meshes of k-points, the list's energies can be several meV off.", "This is the lowest state found from 15 collinear starts. The list's distances and energies, per La, are from rougher runs with fewer k-points, on the structure relaxed from parallel spins. With the two compared states relaxed and with the full k-points, the best other state lies 10.6 meV per La higher. The list leaves out the state without moments, which lies at +56."]}}